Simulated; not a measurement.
{"formula": "Ti4GeN2S", "space_group": "P-6m2", "property": "orbital make-up of the electronic states", "method": {"name": "r²SCAN, with Löwdin's projections of the states", "program": "our DFT code", "known_error": "In our tests on 61 crystals, our DFT code and VASP agreed within 0.05 eV on a centre and 1 point on a share nine times in ten, but another choice of orbitals often changes a share by 10 to 60% of itself, and typically moves a centre by 0.1 eV, or by 0.3 for an early metal's d and 0.7 for a metal's p."}, "notes": ["Our DFT code projects the states on free atoms' orbitals, made orthogonal by Löwdin's method, and our own script averages over energy, so counts and shares are approximate.", "A shell's centre is the mean energy of the middle 80% of its filled states, over all its element's atoms, and its marks are the means around their 10% and 90% points. Its count includes its share of the bonds, so a formally empty shell has one too.", "What a shell has below the lowest energy that is counted, as in the 2s bands of N, O and F, is left out, so its count can be short.", "Energies are from the Fermi level, and states are counted down to −12 eV, or −17 for Ge 4s. A shell may have gaps between its marks, so its centre is a mean and needn't be a level. Weight in a distant band can pull a mark far out, and the centre too.", "Densities of states are of both spins, and are converged to about 5%, except beside narrow peaks and in dips. Those at the Fermi level are averaged over about 0.1 eV, so beside a steep edge they take in its tail.", "The rest of the states lies in shells that aren't named, such as most elements' outer s, or in no orbital, as between the atoms. Most metals' empty p shells aren't projected on, so their neighbours' counts and shares take in part of that weight."], "values": {"filled_shells": {"Ti 3d": {"electrons_per_atom": 2.7, "centre_eV": -3.01, "lower_mark_eV": -6.5, "upper_mark_eV": -0.3}, "Ge 4s": {"electrons_per_atom": 1.5, "centre_eV": -8.99, "lower_mark_eV": -11.2, "upper_mark_eV": -5.2}, "Ge 4p": {"electrons_per_atom": 2.9, "centre_eV": -3.35, "lower_mark_eV": -7.3, "upper_mark_eV": -1.3}, "N 2p": {"electrons_per_atom": 4.1, "centre_eV": -5.69, "lower_mark_eV": -6.9, "upper_mark_eV": -4.7}, "S 3p": {"electrons_per_atom": 4.6, "centre_eV": -5.55, "lower_mark_eV": -7.6, "upper_mark_eV": -3.2}}, "states_at_the_fermi_level_per_eV_per_atom": 0.56, "mean_states_per_eV_per_atom_in_ranges_from_the_fermi_level": {"−1.5 to 0 eV": 0.37, "−0.3 to 0 eV": 0.51, "0 to 0.3 eV": 0.48, "0 to 1.5 eV": 0.71}, "shares_at_the_fermi_level_percent": {"Ti 3d": 86, "Ge 4p": 6, "N 2p": 3, "S 3p": 2, "the rest": 3}, "states_at_the_fermi_level_per_eV_per_atom_of_its_element": {"Ti 3d": 0.96, "Ge 4s": 0.02, "Ge 4p": 0.28, "N 2p": 0.059, "S 3p": 0.084}}, "structure": {"cell": {"a": 3.125, "c": 11.81}, "sites": [["Ti", "2g", 0, 0, 0.3557], ["Ti", "2h", "1/3", "2/3", 0.1715], ["Ge", "1a", 0, 0, 0], ["N", "2i", "2/3", "1/3", 0.2623], ["S", "1d", "1/3", "2/3", 0.5]], "relaxed_in": "r²SCAN", "starting_structure": "a calculated one from the Open Quantum Materials Database"}, "ground_state": {"method": "r²SCAN", "program": "our DFT code", "energy_above_hull_meV_per_atom": 41, "magnetic_order": "none"}, "notes_on_the_results": {"notes": ["Within 1.5 eV of the Fermi level the density of states, per eV and atom and averaged over about 0.1 eV, is highest (1.27) at the upper end of that range. Within 1.5 eV of the Fermi level it is lowest (0.22) at −0.85 eV."]}, "run_times": {"this_property": ["Our DFT code, r²SCAN single point with density of states (8 atoms, 507 k-points, 3,456-point k-mesh for the density of states): 40 s on 4 vCPUs (AMD EPYC)."]}}